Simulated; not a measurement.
{"formula": "InP", "crystal": "InP", "space_group": "F-43m", "property": "how much a point defect lowers the lattice thermal conductivity", "of": {"defect": "Al between the atoms", "charge": 2, "unpaired_electrons": 1, "masses_amu": {"Al": 27.0}, "1e20_per_cm3_as_percent_of_the_atoms": 0.26}, "series": ["Defects between the atoms in InP, at a charge of +2, as scatterers of heat", "Al between the atoms in InP, at each charge, as a scatterer of heat", "Al between the atoms in different crystals, at a charge of +2, as a scatterer of heat"], "method": {"programs": "VASP 6.6.1 for the forces, phono3py 4.13 for three-phonon scattering and the Boltzmann equation, FourPhonon 1.3 for four-phonon scattering, and our own scripts for the sum over the three lowest branches, isotope scattering (by Tamura's formula), relaxations, force constants and T-matrix", "steps": ["The defect's spin and starting structure were taken from a separate search of ours in VASP, among several structures. By that search's energies in r²SCAN+rVV10, set against HSE06's band edges, this is its stable charge for Fermi levels from 0.73 to 1.12 eV above the valence-band top, in a gap of 1.42 eV.", "It was relaxed in r²SCAN in supercells of 64 and 216 sites, and from r²SCAN's structure in HSE06 and in PBEsol in 64, each at that method's own lattice constants, in a uniform background charge, with its spin held. Since one k-point can distort a defect in the small supercell, r²SCAN relaxed it there with 4 symmetric ones, and the force that one alone then leaves was taken out of the other two methods' relaxations. Its distances and stretching constants are given for the large supercell in r²SCAN, and for the small one in the other two. ", "In each of those, force constants were calculated for the guest and its first neighbours, and for any far-moved or spin-bearing atoms and their neighbours, by moves of ±0.02 Å, with symmetry used for equivalent atoms. HSE06 and PBEsol take the change from the small supercell to the large one from r²SCAN. Further out, to about 12 Å, the change in the force constants comes from the defect's strain and the pure crystal's third-order constants.", "Each phonon's rate of scattering is the T-matrix's, which holds to all orders for one defect in an endless crystal (after Mingo and others, 2010). It's averaged over the defect's orientations, multiplied by the concentration, and added to the phonon's other rates. A rate that is given for a frequency is a weighted mean over the phonons within about 12% of it, each scaled to it as the fourth power (or within about 20% and as the square, for the pure crystal's). So near a sharp resonance it can be far from the rate at that very frequency. Mass and bonds interfere, so their separate parts don't add up to the whole. A resonance here is a frequency at which one scattering channel's phase shift rises through an odd multiple of π/2, where that channel scatters as strongly as it can. It may be sharp or very broad, and is counted only if the shift goes on by at least 0.1π before it falls back. The shifts are found with the crystal's spectrum smoothed over about 0.2% of its highest frequency, so a resonance that needs a sharper feature of that spectrum, such as a flat band's edge, isn't counted. In 200 tests on coarser grids of frequencies and wavevectors, 96% gave the same result within 3%. In the others the lowest resonance moved by up to 60%, or was found on only one grid.", "The pure crystal was relaxed in each method, at 0 K and with no thermal expansion. HSE06's was relaxed in r²SCAN with the hybrid's change in the forces and stress added, as found in a supercell of 64 atoms.", "Its harmonic force constants come from moving each atom by ±0.02 Å, in r²SCAN in a supercell of 216 atoms. HSE06's and PBEsol's are those, plus the method's own difference from r²SCAN in 64 atoms. Each supercell has one k-point, away from Γ, and a cutoff of 420 eV. The host's In has its d shell in the PAW core. The dipoles' long-range part has VASP's Born charges in PBEsol, and the electronic permittivity in r²SCAN from our DFT code. It's multiplied by 1.01 in HSE06 and 0.87 in PBEsol, as fitted to their distant force constants.", "Its third- and fourth-order constants were fitted to the forces in small, randomly shaken supercells, in r²SCAN and in PBEsol. HSE06 has no fit of its own. It takes r²SCAN's, with the third order multiplied by 1.04, the ratio of the two methods' cubic forces in one shaken supercell.", "The conductivity is the lattice's alone, with three-phonon, four-phonon and natural isotope scattering, and is a mean over directions unless one is named. Relaxation times were summed over a mesh of 29,791 wavevectors, except in the three lowest branches, which our own script summed over 6,000 distinct ones that crowd towards Γ. There the three- and four-phonon rates are interpolated, with the three-phonon ones near Γ calculated on meshes two and four times as fine. For longer waves than were calculated, both are taken to fall as the square of the frequency. What the full solution of the Boltzmann equation adds to the relaxation times' result was taken from a mesh of 9,261 wavevectors, and the tunnelling between branches was added."], "known_error": "This method missed our pass mark against measurements at 300 K. For 11 impurities that give few free carriers, r²SCAN's added thermal resistivity is typically off by a factor of 1.6, either way, where the mark was 1.5. The worst three are off by 2.5 to 3, and the conductivity itself typically by 22%. Of 21 pairs of their samples that differ clearly, 15 are in the right order. A twelfth impurity gave no result. No interstitial is in that check. It's much worse for dopants that give free carriers. For five in Si, 3C-SiC and GaN, the measured added resistivity is typically four times r²SCAN's, and can be far more, probably because the carriers' own scattering is left out. So these values aren't those of a crystal with that many free carriers. The change in the force constants is cut off beyond the nearest atoms, in every method alike. Against r²SCAN's own forces for a frozen sound wave, on ten dopants, that put the bonds' part of the scattering off by about 10% in the middle of the acoustic band, and by a typical factor of 1.5 (2.7 at worst) at the lowest frequencies tested, either way. Against published calculations of 12 defects, r²SCAN's added resistivity is within 40% for nine. For three shallow dopants it's about two to four times smaller than theirs, which we haven't explained."}, "results": {"r²SCAN": {"mean_conductivity_at_300_K_without_free_carriers_W_per_m_K": {"pure": 63.4, "1e17 per cm³": 63.2, "1e18 per cm³": 61.5, "1e19 per cm³": 50.1, "1e20 per cm³": 26.6, "1e21 per cm³": 13.5}, "defects_per_cm3_that_lower_it_by": {"a tenth": 3.8e+18, "half": 5.8e+19}, "with_1e20_defects_per_cm3": {"fall_at_300_K_percent": 58, "added_thermal_resistivity_at_300_K_m_K_per_kW": 22, "conductivity_at_300_K_with_part_of_the_scattering_W_per_m_K": {"the change of the bonds alone, as if the guest had no mass": 27.6}, "other_conductivities_W_per_m_K": {"at 200 K": {"pure": 114, "with_defects": 38.4}, "at 400 K": {"pure": 41.8, "with_defects": 20.7}, "at 600 K": {"pure": 23.1, "with_defects": 14.2}, "with boundaries that limit free paths to 20 nm, at 300 K": {"pure": 5.05, "with_defects": 3.33}, "with boundaries that limit free paths to 100 nm, at 300 K": {"pure": 14.2, "with_defects": 6.83}, "with boundaries that limit free paths to 1000 nm, at 300 K": {"pure": 36.9, "with_defects": 14.5}}, "below_which_half_of_the_heat_is_carried_by_relaxation_times_at_300_K": {"frequency_THz": {"pure": 1.5}, "free_path_nm": {"pure": 620}}, "mean_scattering_rates_of_phonons_at_300_K_per_ns": {"0.5 THz": {"by_the_defects": 0.015, "by_their_bonds_alone": 0.011, "in_the_pure_crystal": 1.2}, "1 THz": {"by_the_defects": 0.7, "by_their_bonds_alone": 0.55, "in_the_pure_crystal": 5.0}, "1.5 THz": {"by_the_defects": 23, "by_their_bonds_alone": 20, "in_the_pure_crystal": 5.9}, "2 THz": {"by_the_defects": 74, "by_their_bonds_alone": 73, "in_the_pure_crystal": 20}}}, "lowest_resonance": "none up to 3.2 THz, below which over 90% of the pure crystal's heat is carried", "the_guest's_neighbours": [{"to": "4 P", "distance_Å": 2.45, "stretching_constant_eV_per_Å2": 2.9}, {"to": "6 In", "distance_Å": 3.16, "stretching_constant_eV_per_Å2": 2.0}], "principal_stiffnesses_against_moving_that_atom_alone_eV_per_Å2": {"Al": [7.0, 7.0, 7.0]}}, "HSE06": {"mean_conductivity_at_300_K_without_free_carriers_W_per_m_K": {"pure": 70.2, "1e17 per cm³": 69.9, "1e18 per cm³": 68.0, "1e19 per cm³": 55.5, "1e20 per cm³": 29.4, "1e21 per cm³": 14.7}, "defects_per_cm3_that_lower_it_by": {"a tenth": 3.7e+18, "half": 5.8e+19}, "with_1e20_defects_per_cm3": {"fall_at_300_K_percent": 58, "added_thermal_resistivity_at_300_K_m_K_per_kW": 20, "conductivity_at_300_K_with_part_of_the_scattering_W_per_m_K": {"the change of the bonds alone, as if the guest had no mass": 30.5}, "other_conductivities_W_per_m_K": {"at 200 K": {"pure": 124, "with_defects": 42.3}, "at 400 K": {"pure": 46.4, "with_defects": 22.9}, "at 600 K": {"pure": 26.5, "with_defects": 16.0}, "with boundaries that limit free paths to 20 nm, at 300 K": {"pure": 5.17, "with_defects": 3.44}, "with boundaries that limit free paths to 100 nm, at 300 K": {"pure": 14.8, "with_defects": 7.16}, "with boundaries that limit free paths to 1000 nm, at 300 K": {"pure": 39.8, "with_defects": 15.7}}, "below_which_half_of_the_heat_is_carried_by_relaxation_times_at_300_K": {"frequency_THz": {"pure": 1.6}, "free_path_nm": {"pure": 690}}, "mean_scattering_rates_of_phonons_at_300_K_per_ns": {"0.5 THz": {"by_the_defects": 0.012, "by_their_bonds_alone": 0.0084, "in_the_pure_crystal": 1.1}, "1 THz": {"by_the_defects": 0.52, "by_their_bonds_alone": 0.41, "in_the_pure_crystal": 4.9}, "1.5 THz": {"by_the_defects": 14, "by_their_bonds_alone": 12, "in_the_pure_crystal": 4.6}, "2 THz": {"by_the_defects": 67, "by_their_bonds_alone": 65, "in_the_pure_crystal": 17}}}, "lowest_resonance": {"frequency_THz": 2.5}, "the_guest's_neighbours": [{"to": "4 P", "distance_Å": 2.46, "stretching_constant_eV_per_Å2": 2.9}, {"to": "6 In", "distance_Å": 3.13, "stretching_constant_eV_per_Å2": 2.2}], "principal_stiffnesses_against_moving_that_atom_alone_eV_per_Å2": {"Al": [7.2, 7.2, 7.2]}}, "PBEsol": {"mean_conductivity_at_300_K_without_free_carriers_W_per_m_K": {"pure": 52.4, "1e17 per cm³": 52.3, "1e18 per cm³": 51.1, "1e19 per cm³": 42.8, "1e20 per cm³": 23.9, "1e21 per cm³": 12.3}, "defects_per_cm3_that_lower_it_by": {"a tenth": 4.6e+18, "half": 7.4e+19}, "with_1e20_defects_per_cm3": {"fall_at_300_K_percent": 54, "added_thermal_resistivity_at_300_K_m_K_per_kW": 23, "conductivity_at_300_K_with_part_of_the_scattering_W_per_m_K": {"the change of the bonds alone, as if the guest had no mass": 24.9}, "other_conductivities_W_per_m_K": {"at 200 K": {"pure": 97.6, "with_defects": 35.2}, "at 400 K": {"pure": 34.2, "with_defects": 18.4}, "at 600 K": {"pure": 18.5, "with_defects": 12.3}, "with boundaries that limit free paths to 20 nm, at 300 K": {"pure": 4.65, "with_defects": 3.11}, "with boundaries that limit free paths to 100 nm, at 300 K": {"pure": 12.4, "with_defects": 6.3}, "with boundaries that limit free paths to 1000 nm, at 300 K": {"pure": 30.6, "with_defects": 13.1}}, "below_which_half_of_the_heat_is_carried_by_relaxation_times_at_300_K": {"frequency_THz": {"pure": 1.4}, "free_path_nm": {"pure": 630}}, "mean_scattering_rates_of_phonons_at_300_K_per_ns": {"0.5 THz": {"by_the_defects": 0.02, "by_their_bonds_alone": 0.015, "in_the_pure_crystal": 1.5}, "1 THz": {"by_the_defects": 1.1, "by_their_bonds_alone": 0.84, "in_the_pure_crystal": 4.5}, "1.5 THz": {"by_the_defects": 39, "by_their_bonds_alone": 34, "in_the_pure_crystal": 9.6}, "2 THz": {"by_the_defects": 83, "by_their_bonds_alone": 82, "in_the_pure_crystal": 27}}}, "lowest_resonance": {"frequency_THz": 2.2}, "the_guest's_neighbours": [{"to": "4 P", "distance_Å": 2.46, "stretching_constant_eV_per_Å2": 3.0}, {"to": "6 In", "distance_Å": 3.14, "stretching_constant_eV_per_Å2": 2.0}], "principal_stiffnesses_against_moving_that_atom_alone_eV_per_Å2": {"Al": [7.0, 7.0, 7.0]}}}, "agreement": "At 300 K, 1e20 of these defects per cm³ lower the mean conductivity by 58% in r²SCAN, 58% in HSE06 and 54% in PBEsol. So the methods agree closely on the added resistivity, whose largest value is 1.15 times the smallest. The lowest resonance is at 2.5 THz in HSE06 and 2.2 THz in PBEsol, but r²SCAN has none in the range that was searched.", "structure": {"host": {"cell_in_Å": {"r²SCAN": {"a": 5.947}, "HSE06": {"a": 5.922}, "PBEsol": {"a": 5.932}}, "sites_in_r²SCAN": [["In", "4a", 0.0, 0.0, 0.0], ["P", "4c", 0.25, 0.25, 0.25]], "starting_structure": "a measured one from the Crystallography Open Database"}, "the_guest's_place_in_r²SCAN_as_fractions_of_the_cell": [0.5, 0.0, 0.0], "nearby_atoms_in_r²SCAN_in_Å_from_the_guest_with_x_along_a_and_y_in_the_plane_of_a_and_b": [["Al", 0.0, 0.0, 0.0], ["P", -1.42, 1.42, 1.42], ["P", 1.42, -1.42, 1.42], ["P", -1.42, -1.42, -1.42], ["P", 1.42, 1.42, -1.42], ["In", -3.16, 0.0, 0.0], ["In", 0.0, 3.16, 0.0], ["In", 0.0, 0.0, 3.16], ["In", 0.0, -3.16, 0.0], ["In", 3.16, 0.0, 0.0], ["In", 0.0, 0.0, -3.16]]}, "notes": {"on all the methods": ["These values are for this defect alone, spread at random, with no clusters or precipitates. The higher concentrations may be far more than the crystal can dissolve.", "A charged defect comes with free carriers or with other defects that balance its charge, and their own scattering is left out, as is any heat that carriers conduct. For a shallow dopant, the free carriers can scatter more than the dopant does.", "The charge's pull on the ions is included only within the supercell. In 16 tests in r²SCAN, carrying it on to 11 Å by Coulomb's law typically raised the added resistivity by about 10% (from −4 to +21%), so it's probably a little low here, unless other charges screen that pull. The rates at the lowest frequencies typically rose by half, and at most nearly threefold, while some others fell. In 56 more tests it moved the lowest resonance by over 10% in about a tenth, and at most by a factor of two.", "Scattering by the defect's spin, or by its hopping between equivalent distortions, is left out.", "Spin–orbit coupling is left out.", "In r²SCAN, the added resistivity at 1e20 per cm³ changes by 1.7% without the finest mesh of wavevectors, by relaxation times.", "The pure crystal's own force constants and scattering rates were calculated once beforehand, in 161 core-hours, which the runs below leave out.", "VASP prints its BRMIX warning once in a charged cell's first, rough run, since that starts from neutral atoms' density. That one is harmless."], "on PBEsol": ["Left free, it lost some of the symmetry of r²SCAN's structure in the small supercell, but gained under 1 meV by that. The single k-point lacks that symmetry too and is the likely cause, so it was relaxed again with the symmetry held, and that is the structure used."]}, "run_times": ["r²SCAN relaxation in VASP, 3 runs (65 to 217 atoms): 1,444 to 1,636 s each on 32 vCPUs (AMD EPYC, Intel Xeon).", "r²SCAN relaxation in VASP (65 atoms): 103 s on 16 vCPUs (Intel Xeon).", "r²SCAN force constants in VASP (65 atoms): 949 s on 16 vCPUs (Intel Xeon).", "the change in the force constants, and the supercell's stability, 4 runs: 1 to 2 s each on 4 vCPUs (AMD EPYC, Intel Xeon).", "r²SCAN force constants in VASP, 3 runs (217 atoms): 1,784 to 5,235 s each on 32 vCPUs (AMD EPYC, Intel Xeon).", "the T-matrix, and the Boltzmann equation in phono3py, 3 runs: 357 to 407 s each on 16 vCPUs (AMD EPYC).", "the scattering's phase shifts, for any resonances, 3 runs: 59 to 86 s each on 16 vCPUs (AMD EPYC, Intel Xeon).", "HSE06 relaxation in VASP (65 atoms): 636 s on 32 vCPUs (Intel Xeon).", "HSE06 single point, with the orbitals' phases, in VASP (65 atoms): 267 s on 32 vCPUs (Intel Xeon).", "HSE06 force constants in VASP, 2 runs (65 atoms): 1,272 to 1,454 s each on 32 vCPUs (AMD EPYC).", "PBEsol relaxation in VASP, 2 runs (65 atoms): 135 to 182 s each on 16 vCPUs (Intel Xeon).", "PBEsol force constants in VASP (65 atoms): 464 s on 16 vCPUs (Intel Xeon)."]}